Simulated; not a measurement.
{"formula": "Zr2Ni2In", "space_group": "P4/mbm", "property": "pair of antisites", "of": {"defect": "In and Ni on each other's sites", "charge": 0}, "method": {"name": "r²SCAN supercell, relaxed in a fixed cell", "program": "dft", "known_error": "It wasn't checked against measurement; in our tests larger cells changed it by up to 0.52 eV, and may change it by more where the two atoms aren't neighbours or leave their sites."}, "notes": ["Two nearby atoms of unlike elements, from among In, Ni and Zr, were exchanged in a supercell of 60 atoms that repeats every 10.2 Å, and all atoms were relaxed in the fixed cell."], "structure": {"cell": {"a": 7.178, "c": 3.323}, "sites": [["Zr", "4g", 0.1678, 0.6678, 0], ["Ni", "4h", 0.3751, 0.8751, 0.5], ["In", "2b", 0, 0, 0.5]], "relaxed_in": "r²SCAN", "starting_structure": "a calculated one from the Materials Project"}, "values": {"energy_to_exchange_two_nearby_atoms_eV": 2.1}, "ground_state": {"method": "r²SCAN", "program": "dft", "energy_above_hull_meV_per_atom": 0, "magnetic_order": "none"}, "notes_on_the_results": {"notes": ["The cheapest pair that stays exchanged is In–Ni (2.84 Å), whose exchange takes 2.10 eV.", "The mean distance to the atoms that were nearest to each site goes from 3.04 to 3.02 Å with Ni on In's site (8 Zr, 1 In and 3 Ni, which end at 2.66 to 3.36 Å) and from 2.71 to 2.86 Å with In on Ni's site (6 Zr, 2 Ni and 1 In, which end at 2.62 to 3.02 Å). Those atoms are each site's nearest before the swap, and needn't be so afterwards.", "A learned potential (PET-OMat) gave DFT its first guesses, and found no other low minimum by pushing the atoms around this pair, leaving aside any in which it goes back. Also relaxed: In–Zr (3.15 Å), 0.23 eV higher. That comparison is only on the relaxation's coarser k-points. Ni–Zr (2.70 Å) doesn't count, since on relaxing one of the two atoms goes back to its own site. A further pair was relaxed only with that potential, which puts Ni–Zr (2.68 Å) higher, though it can misrank them."]}, "run_times": {"this_property": ["The learned potential PET-OMat, relaxations of a supercell with an antisite pair (60 atoms, 4 defect positions): 44 s on 16 vCPUs (AMD EPYC).", "r²SCAN relaxation in a fixed cell, 4 runs (60 atoms, 16 k-points): from 49 s (4 steps) to 4.1 min (14 steps) on 16 vCPUs (AMD EPYC), summing to 7.1 min.", "r²SCAN single point, 7 runs (60 atoms): from 2.1 min (16 k-points, spin-polarised) to 4.4 min (147 k-points) on 16 vCPUs (AMD EPYC), summing to 19 min.", "r²SCAN single point, 2 runs (10 atoms): 9 s (96 k-points) and 24 s (882 k-points) on 4 vCPUs (AMD EPYC).", "Together these used 7.2 vCPU-hours.", "Its runs, timed or not, include those on the perfect crystal."]}}